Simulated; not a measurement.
{"formula": "ScCoSn4", "space_group": "I4/mcm", "property": "electric field gradients and quadrupole couplings", "method": {"name": "r²SCAN", "program": "dft", "known_error": "In our tests on 74 crystals, none a known magnet or with a U, 83 quadrupole couplings lay typically 10% from the measured ones, but small ones can be far off, and in four salts with nearly degenerate d orbitals Fe's Mössbauer splittings were mostly 1.6 to 3 times too large."}, "notes": ["The gradients are for atoms at rest. Vzz is the tensor's principal value of largest size. A coupling is the size of eQVzz/h, for the isotope's tabulated quadrupole moment Q (Stone, IAEA, INDC(NDS)-0833, 2021).", "Spin–orbit coupling is left out, which can move the gradients at and beside Sn. In our tests it moved some heavy elements' by next to nothing, and Bi's in Bi₂Se₃ by over half.", "The gradients are those of the magnetic state, whose order, uneven filling of the orbitals or slight distortion can give a site a gradient or an asymmetry that the structure's symmetry forbids. Where it makes a site's atoms differ, the largest is given. An NQR line leaves out the hyperfine field of that order, which would split it.", "The remaining notes are on the crystal's structure and ground state.", "r²SCAN puts the magnetic metals Cr, Fe and Co too low in energy beside many of their compounds, so one that has been made can seem unstable, most of all where that element is among its competing phases. r²SCAN puts grey tin, the reference for Sn, about 0.1 eV per atom too far below white tin, the metal (against the real difference in Mehl et al., arXiv:2010.07168). So a metal's formation energy can be about 0.1 eV too high for each Sn atom, as our fit to measured intermetallics also finds, with a wide scatter. That changes its energy above the hull only where elemental Sn is a competing phase."], "caution": "Some of these results are doubtful; see the notes after them.", "values": {"sites": {"Sc": {"Vzz_1e21_V_per_m2": -3.21, "asymmetry": 0.0, "Vzz_axis": "along c (towards a neighbouring Co)", "isotope": "45Sc", "quadrupole_coupling_size_MHz": 17.1, "highest_NQR_line_MHz": 3.66}, "Co": {"Vzz_1e21_V_per_m2": -2.63, "asymmetry": 0.0, "isotope": "59Co", "quadrupole_coupling_size_MHz": 26.7, "highest_NQR_line_MHz": 5.73}, "Sn": {"Vzz_1e21_V_per_m2": 8.69, "asymmetry": 0.91}}}, "structure": {"cell": {"a": 6.412, "c": 12.698}, "sites": [["Sc", "4c", 0, 0, 0], ["Co", "4a", 0, 0, 0.25], ["Sn", "16l", 0.1663, 0.6663, 0.147]], "relaxed_in": "r²SCAN", "starting_structure": "a calculated one from the Alexandria database"}, "ground_state": {"method": "r²SCAN", "program": "dft", "energy_above_hull_meV_per_atom": 115, "magnetic_order": "antiferromagnetic", "kind_of_order_is_decided_in_this_method": false}, "notes_on_the_results": {"notes": ["At Co and Sn, a coarser mesh of k-points may change the gradient by up to a quarter, or by 0.04 × 10²¹ V/m² where it is small.", "Where the asymmetry is near 1, Vzz's sign and axis say little.", "The remaining notes are on the crystal's structure and ground state.", "The magnetic order is undecided, since the lowest states are too close to rank with confidence. Only some starts reach its moments, and DFT often gives such a metal moments that the real one lacks, so this one's may not be real."]}, "run_times": {"this_property": ["r²SCAN single point with electric field gradients, 2 runs (12 atoms, spin-polarised): 67 s (392 k-points) and 88 s (800 k-points) on 16 vCPUs (AMD EPYC)."]}}